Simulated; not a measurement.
{"formula": "Ho3Co2Ge4", "space_group": "C2/m", "property": "Bader charges", "method": {"name": "r²SCAN, with Bader's analysis of the density", "program": "our DFT code", "known_error": "In our tests on ten compounds of lanthanides with 4f in the core, our DFT code's charge on the lanthanide was 0.03 to 0.08 e higher than VASP's, and no other element's differed by more."}, "notes": ["Sites are numbered by element in the order of the structure's list, and are given only where an element's atoms differ by 0.05 e or more.", "A Bader charge is not an oxidation state: in a salt it's usually smaller, and in an alloy it also counts how the atoms share the space.", "Our own script averages the atoms' charges, and gives any maximum of the density on a bond between two like atoms of a non-metal or metalloid to those atoms.", "Electrons between the atoms, as in an electride, count as an atom's unless the density has a maximum there.", "The remaining notes are on the crystal's structure and ground state.", "Ho is calculated as trivalent, with its 4f electrons held in the core, so their moment and levels are left out. Its PAW file is pslibrary's, regenerated with an added f projector that was set by agreement with VASP.", "r²SCAN puts the magnetic metals Cr, Fe and Co too low in energy beside many of their compounds, so one that has been made can seem unstable, most of all where that element is among its competing phases.", "r²SCAN can give a metal moments that are too large, or that the real one lacks, and can choose the wrong order."], "structure": {"cell": {"a": 10.53, "b": 4.14, "c": 7.989, "beta": 107.95}, "sites": [["Ho", "2a", 0, 0, 0], ["Ho", "4i", 0.3742, 0, 0.3088], ["Co", "4i", 0.3113, 0, 0.6332], ["Ge", "4i", 0.0957, 0, 0.4], ["Ge", "4i", 0.2906, 0, 0.9213]], "relaxed_in": "r²SCAN", "starting_structure": "a calculated one from the Materials Project"}, "values": {"mean_charges_e": {"Ho": 1.53, "Co": -0.37, "Ge": -0.96}, "charges_of_unlike_sites_e": {"Ge1": -0.87, "Ge2": -1.04}, "mean_basin_volumes_Å3": {"Ho": 16.3, "Co": 14.5, "Ge": 22.0}}, "ground_state": {"method": "r²SCAN", "program": "our DFT code", "energy_above_hull_meV_per_atom": 8, "magnetic_order_without_4f_moments": "antiferromagnetic"}, "run_times": {"this_property": ["Our DFT code, r²SCAN single point with Bader charges (18 atoms, 288 k-points, spin-polarised): 3.0 min on 16 vCPUs (AMD EPYC)."]}}